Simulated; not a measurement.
{"formula": "CsKFe2Br8", "space_group": "P-1", "property": "magnetic ground state among collinear orders", "method": {"name": "r²SCAN+U+rVV10 (U = 2.5 eV on Fe)", "program": "dft", "known_error": "On oxides and halides with a U in our tests, it told rightly whether a magnet has a net moment or is an antiferromagnet in 158 of 184, missed measured ordered moments by 0.3 μB on average, and gave an order to 10 of 11 that really have none. Its competing phases and elements may have used any of our builds. Put on one zero, their energies agreed within 0.13 meV per atom in nine of ten, but about one magnetic run in fifty ended in another state."}, "notes": ["The moments are spins alone, and a site's is that within a sphere whose radius is about 0.4 of its atom's shortest bond.", "A label such as Br3 counts that element's sites, in the structure's order.", "In our tests on five chlorides and bromides, the gap in r²SCAN with a U was up to 1.5 eV too narrow."], "caution": "Some of these results are doubtful; see the notes after them.", "structure": {"cell": {"a": 6.354, "b": 6.559, "c": 11.255, "alpha": 88.41, "beta": 86.96, "gamma": 71.72}, "sites": [["Cs", "1a", 0, 0, 0], ["K", "1b", 0, 0, 0.5], ["Fe", "2i", 0.4758, 0.4218, 0.2615], ["Br", "2i", 0.139, 0.6332, 0.7391], ["Br", "2i", 0.2896, 0.7942, 0.2607], ["Br", "2i", 0.3813, 0.2708, 0.4397], ["Br", "2i", 0.4068, 0.2732, 0.085]], "relaxed_in": "r²SCAN+U+rVV10 (U = 2.5 eV on Fe)", "starting_structure": "a calculated one from the Alexandria database"}, "values": {"magnetic_order": "antiferromagnetic", "kind_of_order_is_decided_in_this_method": true, "net_moment_μB_per_formula_unit": 0.0, "site_moments_μB": {"Fe": [3.89, -3.89], "Br3": [0.13, -0.13], "Br4": [0.13, -0.13], "Br1": [0.13, -0.13], "Br2": [0.13, -0.13]}, "list_of_orders": [{"order": "the ground state's order (spins opposed in none of the Fe–Fe pairs at 5.53 Å, none at 5.90 Å and half at 6.52 Å)", "energy_meV_per_magnetic_atom": -4.0}, {"order": "spins opposed in all of the Fe–Fe pairs at 5.53 Å, none at 5.90 Å and half at 6.52 Å", "energy_meV_per_magnetic_atom": -3.7}, {"order": "spins opposed in none of the Fe–Fe pairs at 5.53 Å, all at 5.90 Å and half at 6.52 Å", "energy_meV_per_magnetic_atom": -3.4}, {"order": "spins opposed in all of the Fe–Fe pairs at 5.53 Å, all at 5.90 Å and half at 6.52 Å", "energy_meV_per_magnetic_atom": -3.1}, {"order": "parallel spins", "energy_meV_per_magnetic_atom": 0}]}, "ground_state": {"method": "r²SCAN+U+rVV10", "program": "dft", "energy_above_hull_meV_per_atom": 36}, "notes_on_the_results": {"notes": ["By their coarse meshes of k-points, the list's energies can be several meV off.", "The crystal's relaxation began in space group C2/m with 12 atoms in the primitive cell, and didn't keep that symmetry.", "Spins are parallel out to 6.35 Å, and opposed in all of the Fe–Fe pairs at 6.56 Å and in all at 7.55 Å. The spins form alternating (2 −1 0) layers, 2.4 Å apart.", "This is the lowest state found from 18 collinear starts. The list's distances and energies, per Fe, are from rougher runs with fewer k-points, on the structure to which parallel spins first relaxed. With the two compared states relaxed and with the full k-points, this state lies 6.1 meV per Fe below parallel spins. The list leaves out further states, from −0.6 up.", "Parallel spins gain 15.7 meV per Fe by a distortion that changes the crystal's symmetry, to which an opposed order led, and the comparison allows for that."]}}